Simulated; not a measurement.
{"formula": "AsPO4", "space_group": "Pnma", "property": "Seebeck coefficient against doping and temperature", "of": {"carriers": "holes"}, "method": {"name": "Boltzmann equation at a constant relaxation time, on HSE06's bands with spin–orbit coupling, as our own script fitted them to its levels and r²SCAN's", "program": "Our DFT code and BoltzTraP2 26.3.1"}, "notes": ["BoltzTraP2 interpolated the bands from 188 k-points that symmetry leaves distinct, and misses further points near the edges by about 2 meV.", "Each mass is that of one parabolic band with as many holes and the same conductivity or Seebeck coefficient.", "The values without an axis are for grains of all orientations side by side.", "While one sign of carrier conducts, the coefficient depends on how the relaxation time changes with energy, and not on its length. The second set of values has scattering in proportion to the density of states, which in doped crystals missed measurements by more, nearly always falling short, and sometimes had the wrong sign.", "Doping only moves the Fermi level in the static crystal's bands, which is crude at 10²¹ per cm³. Phonon drag and polarons are left out, and whether the crystal can be so doped or so heated isn't calculated.", "The remaining notes are on the crystal's structure and ground state.", "The gap in r²SCAN+rVV10 is typically 20 to 30% too narrow, by our tests."], "caution": "Some of these results are doubtful; see the notes after them.", "values": {"net_doping_per_cm3": [1e+18, 1e+19, 1e+20, 1e+21], "seebeck_coefficient_microvolt_per_K": {"300 K": [692, 494, 297, 120], "600 K": [769, 571, 373, 180], "900 K": [813, 614, 416, 221]}, "seebeck_coefficient_with_scattering_by_density_of_states_microvolt_per_K": {"300 K": [640, 441, 246, 75], "600 K": [717, 519, 321, 130], "900 K": [764, 566, 368, 173]}, "seebeck_coefficient_by_axis_microvolt_per_K": {"a": {"300 K": [689, 491, 294, 114], "600 K": [757, 559, 361, 165], "900 K": [794, 596, 397, 199]}, "b": {"300 K": [701, 503, 306, 128], "600 K": [781, 583, 385, 193], "900 K": [826, 628, 430, 234]}, "c": {"300 K": [678, 480, 286, 125], "600 K": [784, 585, 388, 203], "900 K": [842, 644, 446, 254]}}, "conductivity_over_relaxation_time_1e18_per_ohm_m_s": {"300 K": [0.013, 0.13, 1.3, 13], "600 K": [0.011, 0.11, 1.1, 9.7], "900 K": [0.0079, 0.079, 0.79, 7.2]}, "conductivity_over_relaxation_time_by_axis_1e18_per_ohm_m_s": {"a": {"300 K": [0.022, 0.22, 2.2, 20], "600 K": [0.016, 0.16, 1.6, 14], "900 K": [0.011, 0.11, 1.1, 10]}, "b": {"300 K": [0.014, 0.14, 1.4, 14], "600 K": [0.012, 0.12, 1.2, 11], "900 K": [0.0094, 0.094, 0.93, 8.8]}, "c": {"300 K": [0.0047, 0.047, 0.46, 4.0], "600 K": [0.0037, 0.037, 0.37, 3.4], "900 K": [0.0031, 0.031, 0.3, 2.9]}}, "fermi_level_below_the_valence_band_top_eV": {"300 K": [-0.14, -0.08, -0.02, 0.07], "600 K": [-0.35, -0.23, -0.11, 0.03], "900 K": [-0.58, -0.4, -0.22, -0.03]}, "conductivity_mass_in_electron_masses": {"300 K": [2.1, 2.1, 2.1, 2.2], "600 K": [2.6, 2.6, 2.7, 2.9], "900 K": [3.6, 3.6, 3.6, 3.9]}, "seebeck_mass_in_electron_masses": {"300 K": [4.7, 4.7, 4.6, 4.5], "600 K": [4.2, 4.2, 4.2, 4.0], "900 K": [4.0, 4.0, 3.9, 3.8]}, "highest_power_factor_over_relaxation_time_1e10_W_per_m_K2_s": {"300 K": 19, "600 K": 32, "900 K": 35}, "doping_at_that_power_factor_per_cm3": {"300 K": 7e+20, "600 K": 1e+21, "900 K": 1e+21}, "seebeck_coefficient_at_that_power_factor_microvolt_per_K": {"300 K": 149, "600 K": 180, "900 K": 221}, "gap_of_these_bands_eV": 6.47}, "structure": {"cell": {"a": 8.301, "b": 5.04, "c": 7.108}, "sites": [["As", "4c", 0.2494, 0.25, 0.1998], ["P", "4c", 0.0782, 0.25, 0.819], ["O", "4c", 0.2333, 0.25, 0.9457], ["O", "4c", 0.4208, 0.25, 0.5827], ["O", "8d", 0.0971, 0.0043, 0.6863]], "relaxed_in": "r²SCAN+rVV10", "starting_structure": "a measured one from the Crystallography Open Database"}, "ground_state": {"method": "r²SCAN+rVV10", "program": "our DFT code", "energy_above_hull_meV_per_atom": 0, "magnetic_order": "none"}, "notes_on_the_results": {"notes": ["The bands are r²SCAN's, corrected by a fit to HSE06's own levels at 62 k-points. Near the edges the fit misses a point that is left out of it by about 24 meV, on average.", "The bands have a gap of 6.47 eV, against a gap of 5.46 eV in r²SCAN with spin–orbit coupling.", "Within 0.3 eV of their top, the valence bands have maxima at a point near k = (0, 0.26, 0) (2 valleys), at a point near k = (0, 0.12, 0) (2 valleys, 0.16 eV lower), at the zone-boundary point k = (0, 0, 0.5) (one valley, 0.25 eV lower) and at the zone-boundary point k = (0.5, 0.5, 0) (one valley, 0.25 eV lower). Here k is in the reciprocal axes of the conventional cell. Near the valence band's top the fit misses one of HSE06's own levels by 60 meV, so a valley there may be only the fit's, and the holes' masses and coefficients may be well off. Valleys with a barrier of under 15 meV between them count as one.", "The highest power factor is sought among the dopings of 10¹⁷ to 10²¹ per cm³ that give the coefficient the carriers' own sign, and leave the Fermi level within 0.5 eV of the gap. At 600 and 900 K it is still rising at one of those limits.", "The remaining notes are on the crystal's structure and ground state.", "An estimate puts this formula's other structure higher. It rests on a stored DFT result in VASP's r²SCAN+D4, shifted by a fit to the scale of our DFT code's r²SCAN+rVV10. Only the shift depends on a structure that a learned potential relaxed."], "on_the_method": {"known_error": "In our only tests with gaps over 1 eV in r²SCAN, on three oxides and TiCoSb, whose gaps reach 2.2 eV, it fell short of all 14 measured coefficients, typically by a third."}}, "run_times": {"this_property": ["Our DFT code, r²SCAN single point (24 atoms, 36 k-points): 13 s on 4 vCPUs (AMD EPYC).", "Our DFT code, r²SCAN single point (24 atoms, 144 k-points): 14 s on 16 vCPUs (AMD EPYC).", "Our DFT code, r²SCAN single point with band energies, 2 runs (24 atoms, 36 k-points): 8 s (bands at 47 k-points) and 19 s (bands at 81 k-points) on 16 vCPUs (AMD EPYC).", "Our DFT code, r²SCAN single point with band energies (24 atoms, 36 k-points, bands at 14 k-points): 14 s on 4 vCPUs (AMD EPYC).", "Our DFT code, r²SCAN+SOC single point with band energies, 7 runs (24 atoms, 36 k-points): from 17 s (bands at 6 k-points) to 61 s (bands at 72 k-points) on 16 vCPUs (AMD EPYC), summing to 3.7 min.", "Gaussian-process model of a hybrid's correction to the bands, 5 runs: 2 to 6 s each on 4 vCPUs (AMD EPYC), summing to 18 s.", "Our DFT code, HSE06+SOC single point with band energies, 8 runs (24 atoms, 18 k-points, light settings): from 85 s (bands at 6 k-points) to 1.9 min (bands at 9 k-points) on 32 vCPUs (AMD EPYC), summing to 13 min.", "BoltzTraP2, band interpolation and Boltzmann transport (24 atoms, 20 bands, 188 irreducible k-points): 9 s on 4 vCPUs (AMD EPYC).", "BoltzTraP2, band interpolation and search for valleys (24 atoms, 20 bands, 188 irreducible k-points): 3 s on 4 vCPUs (AMD EPYC).", "Together these used 8.3 vCPU-hours."]}}